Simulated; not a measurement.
{"formula": "NaInCl3", "space_group": "R3", "property": "Bader charges", "method": {"name": "r²SCAN+rVV10, with Bader's analysis of the density", "program": "our DFT code", "known_error": "In our tests on over 100 crystals, our DFT code's and VASP's mean charges of an element differed by 0.01 e in the median, and by about 0.3 e at most, in perchlorates, where our DFT code's match a calculation with all the electrons."}, "notes": ["Sites are numbered by element in the order of the structure's list, and are given only where an element's atoms differ by 0.05 e or more.", "A Bader charge is not an oxidation state: in a salt it's usually smaller, and in an alloy it also counts how the atoms share the space.", "Our own script averages the atoms' charges, and gives any maximum of the density on a bond between two like atoms of a non-metal or metalloid to those atoms.", "The remaining notes are on the crystal's structure and ground state.", "The gap of a halide in r²SCAN+rVV10 is typically 25 to 35% too narrow, by our tests."], "values": {"mean_charges_e": {"Na": 0.89, "In": 1.28, "Cl": -0.72}, "charges_of_unlike_sites_e": {"In1": 0.81, "In2": 1.75}, "mean_basin_volumes_Å3": {"Na": 9.3, "In": 22.3, "Cl": 33.6}}, "structure": {"cell": {"a": 6.952, "c": 19.137}, "sites": [["Na", "3a", 0, 0, 0], ["Na", "3a", 0, 0, 0.4796], ["In", "3a", 0, 0, 0.1949], ["In", "3a", 0, 0, 0.6719], ["Cl", "9b", -0.0014, 0.3052, 0.7424], ["Cl", "9b", 0.0491, 0.7414, 0.5879]], "relaxed_in": "r²SCAN+rVV10", "starting_structure": "a calculated one from the Alexandria database"}, "ground_state": {"method": "r²SCAN+rVV10", "program": "our DFT code", "energy_above_hull_meV_per_atom": 32, "magnetic_order": "none"}, "run_times": {"this_property": ["Our DFT code, r²SCAN+rVV10 single point with Bader charges (10 atoms, 162 k-points): 74 s on 4 vCPUs (Intel Xeon)."]}}